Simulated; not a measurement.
{"formula": "Cs2Nb3O5Cl7", "space_group": "C2/c", "property": "orbital make-up of the electronic states", "method": {"name": "r²SCAN+rVV10, with Löwdin's projections of the states", "program": "our DFT code", "known_error": "In our tests on 61 crystals, our DFT code and VASP agreed within 0.05 eV on a centre and 1 point on a share nine times in ten, but another choice of orbitals often changes a share by 10 to 60% of itself, and typically moves a centre by 0.1 eV, or by 0.3 for an early metal's d and 0.7 for a metal's p."}, "notes": ["Our DFT code projects the states on free atoms' orbitals, made orthogonal by Löwdin's method, and our own script averages over energy, so counts and shares are approximate.", "A shell's centre is the mean energy of the middle 80% of its filled states, over all its element's atoms, and its marks are the means around their 10% and 90% points. Its count includes its share of the bonds, so a formally empty shell has one too.", "What a shell has below the lowest energy that is counted, as in the 2s bands of N, O and F, is left out, so its count can be short.", "Energies are from the valence-band top, and states are counted down to −12 eV, or −17 for Cs 5p. A shell may have gaps between its marks, so its centre is a mean and needn't be a level. Weight in a distant band can pull a mark far out, and the centre too.", "The shares of the highest filled and the lowest empty state are means over any states that are degenerate with them. Those within 0.3 eV can differ, since a flatter band nearby can outweigh that state.", "The rest of the states lies in shells that aren't named, such as most elements' outer s, or in no orbital, as between the atoms. Most metals' empty p shells aren't projected on, so their neighbours' counts and shares take in part of that weight.", "The empty d shell of Cs isn't projected on, so the other atoms' shares take in part of that weight.", "These states are calculated without spin–orbit coupling, which would split Cs 5p.", "The remaining notes are on the crystal's structure and ground state.", "The gap in r²SCAN+rVV10 is typically 20 to 30% too narrow, by our tests."], "values": {"filled_shells": {"Cs 5p": {"electrons_per_atom": 6.0, "centre_eV": -5.59, "lower_mark_eV": -5.7, "upper_mark_eV": -5.0}, "Nb 4d": {"electrons_per_atom": 2.6, "centre_eV": -3.26, "lower_mark_eV": -4.9, "upper_mark_eV": -1.5}, "O 2p": {"electrons_per_atom": 4.7, "centre_eV": -2.51, "lower_mark_eV": -4.6, "upper_mark_eV": -0.5}, "Cl 3p": {"electrons_per_atom": 5.5, "centre_eV": -1.14, "lower_mark_eV": -3.0, "upper_mark_eV": -0.3}}, "shares_within_0.3_eV_of_the_valence_band_top_percent": {"Cl 3p": 81, "O 2p": 17, "Nb 4d": 1, "the rest": 2}, "shares_within_0.3_eV_of_the_conduction_band_bottom_percent": {"Nb 4d": 80, "Cl 3p": 18, "the rest": 2}, "shares_of_the_highest_filled_state_percent": {"Cl 3p": 51, "O 2p": 46, "Nb 4d": 1, "the rest": 2}, "shares_of_the_lowest_empty_state_percent": {"Nb 4d": 79, "Cl 3p": 19, "the rest": 1}}, "structure": {"cell": {"a": 17.177, "b": 8.874, "c": 11.096, "beta": 109.7}, "sites": [["Cs", "8f", 0.1996, 0.0468, 0.3545], ["Nb", "4e", 0, 0.4657, 0.25], ["Nb", "8f", 0.0028, 0.2128, 0.976], ["O", "4a", 0, 0, 0], ["O", "8f", 0.0008, 0.3981, 0.8764], ["O", "8f", 0.0007, 0.2868, 0.1247], ["Cl", "4e", 0, 0.9051, 0.25], ["Cl", "8f", 0.1467, 0.2102, 0.616], ["Cl", "8f", 0.1481, 0.4414, 0.3257], ["Cl", "8f", 0.1515, 0.2178, 0.0419]], "relaxed_in": "r²SCAN+rVV10", "starting_structure": "a calculated one from the Materials Project"}, "ground_state": {"method": "r²SCAN+rVV10", "program": "our DFT code", "energy_above_hull_meV_per_atom": 0, "magnetic_order": "none"}, "notes_on_the_results": {"notes": ["The highest energy at which Cs 5p holds most of the states is −5.50 eV, with no empty range between that and the next filled states."]}, "run_times": {"this_property": ["Our DFT code, r²SCAN+rVV10 single point with density of states (34 atoms, 48 k-points, 294-point k-mesh for the density of states): 2.0 min on 16 vCPUs (AMD EPYC)."]}}